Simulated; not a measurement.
{"formula": "TlPbInBr6", "space_group": "P-31c", "property": "refractive index and optical absorption", "method": {"name": "r²SCAN+rVV10 by independent particles, moved to HSE06's gap, without excitons, local fields, phonons or spin–orbit coupling", "program": "dft", "known_error": "In our tests on 54 crystals with direct gaps over 1.2 eV, it missed the refractive index measured below the gap by 3% on average, while Abbe numbers were about a quarter too high, and absorption near the edge was often only half the measured."}, "notes": ["If p, d or f levels of Tl and Pb form a band edge, spin–orbit coupling mixes them, which can brighten a weak or forbidden transition, though not one that parity forbids.", "The onsets share the error of HSE06's gap. In our tests on 150 semiconductors to which it gave 1 to 4 eV, HSE06 missed the measured gap by 0.3 eV on average, and was up to about 1 eV too narrow in ionic ones.", "In our tests on five halides of Tl or Pb, HSE06's gap with the coupling was 0.4 to 1.0 eV narrower than the measured one.", "The remaining notes are on the crystal's structure and ground state.", "Without spin–orbit coupling, the gap in r²SCAN+rVV10 of a halide of Tl or Pb is typically about 10% too narrow."], "caution": "Some of these results are doubtful; see the notes after them.", "values": {"refractive_index_at_long_wavelengths": 2.05, "electronic_permittivity": 4.19, "refractive_index_at_589_nm": 2.14, "refractive_index_at_589_nm_by_polarisation": {"across c": 2.15, "along c": 2.1}, "birefringence_at_long_wavelengths": 0.045, "birefringence_at_589_nm": 0.05, "abbe_number": 15, "onset_of_direct_absorption_at_1_per_μm_eV": 3.44, "onset_above_band_gap_eV": 0.36, "onset_of_direct_absorption_at_10_per_μm_eV": 3.57, "direct_absorption_at_589_nm_per_μm": 0, "efficiency_of_an_ideal_solar_cell_0.5_μm_thick_by_direct_absorption_percent": 1.4}, "structure": {"cell": {"a": 7.454, "c": 13.382}, "sites": [["Tl", "2b", 0, 0, 0], ["Pb", "2c", "1/3", "2/3", 0.25], ["In", "2d", "2/3", "1/3", 0.25], ["Br", "12i", 0.034, 0.3841, 0.6307]], "relaxed_in": "r²SCAN+rVV10", "starting_structure": "a calculated one from the Alexandria database"}, "ground_state": {"method": "r²SCAN+rVV10", "program": "dft", "energy_above_hull_meV_per_atom": 47, "magnetic_order": "none"}, "notes_on_the_results": {"notes": ["Every transition is moved up by 0.53 eV, which makes the least direct gap 3.25 eV, as in HSE06. The band gap in HSE06 is 3.09 eV, and without phonons nothing is absorbed between the two.", "The transition across r²SCAN+rVV10's least direct gap, at Γ, is forbidden or nearly so: its Kane energy 2|p|²/m is under 0.01 eV. The first transition at that point whose mean Kane energy is 1 eV or more lies 0.85 eV higher.", "The polarisations' onsets lie close together: their spread, from where one reaches 1 per μm to where all do, is 0.08 eV.", "Up to 10 eV, the mean ε₂, smoothed by 0.1 eV, has peaks of 1.4 at 3.7 eV, 8.2 at 6.3 eV and 4.3 at 9.0 eV.", "Sunlight (AM1.5G) offers 1.4 mA/cm² above the band gap of 3.09 eV, of which a film 500 nm thick on a mirror, with no reflection at its front, absorbs 0.5 by direct transitions. With only the radiative loss of a perfect absorber with that gap, a film's efficiency would be 1.4%.", "Spin–orbit coupling, which is left out, narrows the least direct gap by 0.07 eV, and may move the onsets by as much."]}, "run_times": {"this_property": ["HSE06 single point with band energies (18 atoms, 18 k-points, bands at 4 k-points): 64 s on 16 vCPUs (Intel Xeon).", "r²SCAN+rVV10 single point with independent-particle optics (18 atoms, 48 k-points, 191 bands, k·p interpolation between the k-points): 2.7 min on 4 vCPUs (Intel Xeon).", "r²SCAN+rVV10 single point with independent-particle optics (18 atoms, 48 k-points, 1 k-point for the optics, 44 empty bands): 74 s on 4 vCPUs (Intel Xeon).", "Together these used 33 vCPU-minutes."]}}